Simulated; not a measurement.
{"formula": "Na3YBr6", "space_group": "P2_1/c", "property": "dielectric response", "method": {"name": "r²SCAN perturbation theory for the field, and r²SCAN+rVV10 finite displacements for the vibrations, at 0 K", "program": "dft", "known_error": "In our tests against measurements, in r²SCAN, electronic permittivities of main-group and closed-shell compounds were typically 4% too high (65 crystals), and static ones under 20 were 4% off (85, mostly measured at room temperature)."}, "notes": ["The indices and the reflectance, at normal incidence, hold well below the gap and above the vibrations, and the polarisability is by Clausius and Mossotti's relation. A single permittivity is a mean over directions, and the single index and the reflectance follow from the mean electronic permittivity. The principal indices are listed lowest first, and the birefringence is their spread.", "Tensors have x along a and y in the plane of a and b, and a Born tensor is that of the atom at its site's listed position, with a row for each direction of the field. An element's sites are numbered in the structure's order.", "The listed frequencies are harmonic, at Γ and transverse, with each degenerate set given once. Stability away from Γ wasn't calculated.", "The remaining notes are on the crystal's structure and ground state.", "The gap of a halide in r²SCAN+rVV10 is typically 25 to 35% too narrow, by our tests."], "structure": {"cell": {"a": 7.046, "b": 7.655, "c": 12.649, "beta": 122.91}, "sites": [["Na", "2a", 0, 0, 0], ["Na", "4e", 0.204, 0.0972, 0.7435], ["Y", "2d", 0.5, 0, 0.5], ["Br", "4e", 0.1058, 0.1786, 0.4288], ["Br", "4e", 0.2575, 0.688, 0.423], ["Br", "4e", 0.4077, 0.0574, 0.2574]], "relaxed_in": "r²SCAN+rVV10", "starting_structure": "a calculated one from the Materials Project"}, "values": {"static_permittivity": 11.3, "electronic_permittivity": 3.08, "ionic_permittivity": 8.22, "refractive_index": 1.76, "principal_refractive_indices": [1.751, 1.754, 1.763], "birefringence": 0.012, "reflectance_below_the_gap": 0.075, "electronic_polarisability_Å3_per_formula_unit": 28.0, "static_permittivity_tensor": [[7.62, 0, -0.79], [0, 7.06, 0], [-0.79, 0, 19.2]], "electronic_permittivity_tensor": [[3.07, 0, 0.02], [0, 3.08, 0], [0.02, 0, 3.1]], "born_charges_e": [{"site": "Na1", "mean": 1.2, "tensor": [[1.17, 0.09, -0.11], [-0.1, 1.24, 0.01], [0.12, 0.07, 1.19]]}, {"site": "Na2", "mean": 1.2, "tensor": [[1.18, 0, 0.06], [0.04, 1.24, 0.02], [-0.02, 0.11, 1.19]]}, {"site": "Y", "mean": 3.47, "tensor": [[3.47, 0.1, 0.11], [-0.02, 3.5, -0.05], [0.03, 0.05, 3.44]]}, {"site": "Br1", "mean": -1.17, "tensor": [[-1.45, 0.39, -0.16], [0.41, -1.16, 0.12], [-0.16, 0.07, -0.9]]}, {"site": "Br2", "mean": -1.2, "tensor": [[-1.05, -0.39, -0.16], [-0.4, -1.63, -0.31], [-0.17, -0.31, -0.92]]}, {"site": "Br3", "mean": -1.17, "tensor": [[-1.0, 0.05, 0.27], [0.09, -0.81, 0.16], [0.27, 0.14, -1.69]]}], "infrared_active_frequencies_cm-1": [23, 25, 48, 50, 55, 55, 63, 65, 66, 74, 75, 78, 81, 84, 90, 94, 100, 114, 118, 133, 133, 151, 152, 181, 182, 185, 186, 187, 194, 196, 203, 212, 215], "permittivity_that_each_adds": [3.61, 0.08, 0.09, 0.01, 0.13, 0.17, 0.15, 0.0, 0.4, 0.23, 0.01, 0.0, 0.23, 0.01, 0.22, 0.01, 0.65, 0.12, 0.33, 0.06, 0.08, 0.26, 0.32, 0.25, 0.1, 0.04, 0.09, 0.02, 0.3, 0.22, 0.0, 0.0, 0.04], "other_optical_frequencies_cm-1": [39, 41, 53, 59, 63, 64, 69, 76, 83, 89, 95, 98, 103, 113, 114, 119, 133, 138, 142, 152, 152, 158, 170, 170], "highest_polar_longitudinal_frequency_cm-1": 241}, "ground_state": {"method": "r²SCAN+rVV10", "program": "dft", "energy_above_hull_meV_per_atom": 7, "magnetic_order": "none"}, "notes_on_the_results": {"notes": ["Of the 8.22 that the ions add to the mean permittivity, 3.61 comes from the vibration at 23 cm⁻¹ (kinetic energy 78% Br and 12% Na). The polar vibrations' mean frequency, weighted by what each adds and taken over inverse squares, is 33 cm⁻¹.", "The lowest optical vibration's kinetic energy is 78% Br and 12% Na, and the highest one's 57% Y, 22% Br and 21% Na.", "The structure's symmetry forbids piezoelectricity."]}, "run_times": {"this_property": ["r²SCAN+rVV10 finite-difference Γ-point phonons with their ground state (20 atoms, 24 k-points): 5.0 min on 16 vCPUs (Intel Xeon).", "r²SCAN DFPT permittivity and Born charges with their ground state (20 atoms, 24 k-points, further k-points of its own for the field's response): 18 s on 16 vCPUs (AMD EPYC).", "Together these used 84 vCPU-minutes."]}}